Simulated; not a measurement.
{"material": "amorphous SiO₂/largely crystalline HfO₂ with an oxide layer of 75% Ba and 25% Cs", "family": "dipole layers between amorphous silica and largely crystalline hafnia", "design": {"dopant": "Ba", "codopant": "Cs", "share": 25}, "added_cations_1e14_per_cm2": {"Ba": 5.44, "Cs": 1.81}, "method": "Learned potentials made this structure. NEP89 quenched the two films, and PET-MAD relaxed them, and then, with every mass set to 25 u, melted the middle of the stack at 5000 K, held it at 3200 K for 4.5 ps, cooled it to 1400 K in 9 ps and then to 100 K, and relaxed it. r²SCAN at 500 eV (PAW, Γ point, dipole correction) then relaxed it for up to 12 steps, towards 0.12 eV/Å. Atoms tagged 0 stayed where the potentials put them, and those tagged 2 moved as one body. The undoped stacks' and crystalline oxides' values were calculated beforehand in the DFT code, with the same PAW files. A threshold shift is the vacuum step of a blank, which is the same stack with a layer of HfO₂, less this stack's.", "check_against_measurements": "This method missed its check: for six elements, differences between mean shifts were 0.32 V off, where 0.25 was allowed and predicting no change gives 0.44. That supports a large change's direction, and not its size. The other quantities are unchecked. No measured shift was compared for Ba. No measured shift was compared for Cs.", "limits": "There is no silicon channel, gate metal or fixed charge, and the layer was put at the interface by hand. The potentials have no explicit long-range electrostatics. PET-MAD's energies favour large dipoles more than r²SCAN's do, so it probably exaggerates differences between layers. The slab's free faces can set its gap. The melt's height is fixed by an assumed volume for each oxide, which the added thickness mostly repeats.", "note": "This is one small glass. Its step scatters from glass to glass by 0.6 to 1.2 V, depending on the layer, so only the mean of many is a prediction. A state's shares are as the DFT code divides it among the atoms, and another division would give other shares.", "zero_of_the_shifts": "The blank only adds HfO₂ to HfO₂, which should shift nothing, yet its vacuum step lies 0.26 ± 0.05 V from that of the stack with no layer, for an unknown cause. So the zero of these shifts is unsure by about that much, and those from the blank were mostly more negative than the measured ones.", "threshold_shift_of_all_cells_V": {"mean": -1.542, "standard_error": 0.089, "cells": 127, "mean_from_the_stack_with_no_layer": -1.273}, "r2SCAN": {"vacuum_step_hafnia_less_silica_eV": -1.019, "slab_gap_eV": 4.073, "highest_filled_state_shares": {"Si": 0.06, "O": 0.92, "Hf": 0.0, "Ba": 0.0, "Cs": 0.02}, "lowest_empty_state_shares": {"Si": 0.02, "O": 0.55, "Hf": 0.3, "Ba": 0.09, "Cs": 0.03}, "threshold_shift_V": -1.383, "largest_force_left_eV_per_angstrom": 0.631, "dopants": {"Ba": {"effective_coordination_number": 5.56, "oxygen_bond_angstrom": 2.7, "share_of_its_oxygens_on_Si": 0.56, "share_of_its_oxygens_on_Hf": 0.56}, "Cs": {"effective_coordination_number": 5.75, "oxygen_bond_angstrom": 3.088, "share_of_its_oxygens_on_Si": 0.83, "share_of_its_oxygens_on_Hf": 0.42}}, "Si_O_Si_bridges": 41, "oxygens_on_one_Si": 14, "O_O_bonds": 0}, "structure_from_the_learned_potentials": {"cell_angstrom": [10.5, 10.5, 30.0], "elements": "Si O O O O O Si Si Si O O Si O O O O Si O Si O O Si Si O O O Si O O Si O O Si Si O Si O Si O O Si Si Si O O O O O Si O O O O O O O O O Si O O O Si O Si O Si O O O Si O Hf Hf Hf O O O O O O O O O O O O Hf Hf Hf O O Hf Hf Hf O Hf Hf O Hf Hf O O O O O Hf O O O Hf Hf O Hf O O O Hf O Hf O O O O O O O O Hf O O O O O O Hf Hf Hf O Hf O O O O Ba O Ba Ba O Ba O Ba O Ba O Cs O O Cs", "tags": "111000101110100101011000000101000111100011001001010100101011011010010101222211222112211111121122212121211122111121112212211112222212212122211122111111111111111", "positions_angstrom": [[9.471, 5.03, 11.447], [9.129, 5.272, 9.872], [5.326, 9.5, 10.348], [1.648, 9.165, 5.681], [3.771, 7.743, 5.303], [7.476, 1.032, 5.944], [2.832, 1.143, 11.487], [8.667, 5.42, 8.357], [7.443, 4.967, 14.968], [2.802, 10.351, 10.45], [6.141, 3.625, 11.082], [5.131, 8.196, 6.09], [2.475, 0.42, 12.95], [7.151, 5.95, 8.237], [3.136, 3.356, 7.246], [7.837, 6.432, 15.348], [9.757, 3.975, 6.335], [9.171, 6.404, 12.172], [4.71, 3.02, 7.218], [4.285, 1.795, 11.216], [1.903, 4.244, 9.467], [0.182, 9.459, 6.297], [2.316, 7.725, 5.999], [6.136, 0.165, 7.966], [9.752, 8.157, 5.96], [8.655, 4.036, 7.523], [6.038, 0.501, 6.406], [0.77, 8.928, 12.464], [9.465, 2.635, 5.529], [1.945, 3.994, 11.108], [4.958, 1.707, 6.28], [1.26, 6.576, 5.58], [10.224, 6.617, 6.144], [3.825, 9.098, 10.71], [1.731, 2.321, 11.353], [5.507, 2.353, 10.284], [8.544, 3.777, 15.259], [5.891, 5.716, 7.248], [1.317, 1.88, 8.548], [0.708, 3.971, 7.052], [6.58, 10.229, 9.497], [7.064, 3.589, 12.403], [0.189, 0.71, 8.706], [9.818, 6.382, 7.716], [5.18, 7.854, 16.009], [0.458, 9.828, 7.873], [9.933, 0.17, 5.581], [6.657, 1.206, 10.248], [9.016, 1.282, 6.297], [8.63, 3.687, 11.93], [6.062, 6.858, 6.074], [10.4, 0.33, 10.208], [9.345, 1.273, 7.918], [4.539, 5.926, 8.14], [3.434, 7.741, 9.916], [2.402, 7.455, 7.609], [3.125, 9.531, 16.793], [9.585, 5.311, 5.406], [2.209, 9.266, 13.053], [3.162, 4.58, 11.851], [4.741, 8.423, 7.661], [3.56, 8.682, 12.277], [4.602, 8.795, 17.118], [5.104, 2.772, 8.762], [2.022, 8.496, 16.167], [5.697, 9.625, 5.584], [1.774, 3.389, 8.117], [0.499, 4.568, 11.645], [5.662, 4.224, 6.648], [6.864, 2.232, 13.277], [3.788, 7.325, 8.416], [7.85, 9.331, 9.7], [4.465, 4.612, 24.257], [7.965, 9.865, 24.275], [6.215, 1.948, 23.16], [7.965, 0.833, 22.883], [9.742, 7.304, 21.06], [9.509, 4.625, 20.559], [6.217, 8.57, 24.645], [4.466, 3.359, 22.672], [7.969, 8.614, 22.69], [0.54, 9.152, 16.322], [0.399, 2.527, 18.69], [6.213, 5.76, 24.69], [6.212, 0.514, 24.696], [8.877, 9.912, 14.46], [10.412, 1.72, 16.117], [9.821, 6.13, 19.22], [9.542, 10.46, 16.165], [2.673, 6.578, 18.924], [6.244, 2.182, 21.091], [4.465, 0.832, 22.875], [7.883, 8.49, 20.542], [0.861, 3.488, 20.462], [4.464, 9.866, 24.272], [0.965, 0.833, 22.876], [0.965, 4.614, 24.263], [7.864, 3.428, 20.619], [4.467, 8.612, 22.689], [6.707, 0.889, 18.419], [7.964, 4.612, 24.261], [4.517, 1.86, 15.515], [2.715, 0.516, 24.693], [9.293, 4.888, 17.716], [7.553, 1.543, 16.514], [6.152, 4.312, 15.812], [2.717, 7.202, 23.17], [9.712, 3.32, 24.636], [9.775, 2.102, 21.049], [1.26, 5.144, 19.448], [4.669, 3.425, 20.279], [0.798, 8.669, 20.582], [9.718, 8.573, 24.646], [10.014, 0.767, 19.505], [6.256, 7.568, 21.088], [6.902, 10.146, 19.924], [7.966, 6.088, 22.877], [9.714, 1.951, 23.164], [2.582, 7.543, 20.802], [9.716, 7.203, 23.171], [2.717, 5.761, 24.69], [1.311, 10.372, 19.582], [9.57, 9.81, 20.768], [4.26, 7.904, 18.484], [2.727, 2.653, 20.774], [2.716, 3.321, 24.628], [0.96, 3.36, 22.679], [9.716, 0.516, 24.697], [2.715, 1.949, 23.159], [7.964, 3.36, 22.675], [3.896, 4.971, 19.129], [9.715, 5.761, 24.691], [0.967, 6.085, 22.876], [8.182, 2.396, 18.859], [0.965, 8.611, 22.689], [6.267, 2.384, 15.211], [0.965, 9.867, 24.271], [6.216, 7.203, 23.169], [6.214, 3.318, 24.63], [9.192, 3.035, 17.1], [2.227, 7.029, 16.802], [6.4, 4.563, 20.066], [4.466, 6.085, 22.872], [2.715, 8.573, 24.643], [10.047, 8.244, 10.129], [5.506, 10.073, 17.544], [2.814, 1.628, 17.311], [4.414, 9.636, 20.464], [5.054, 2.082, 18.792], [6.249, 6.108, 17.878], [0.742, 7.577, 18.906], [9.769, 1.111, 12.443], [8.233, 7.335, 18.93], [9.988, 7.372, 14.304], [2.292, 8.527, 14.531], [6.424, 8.442, 13.401], [6.837, 4.854, 13.411], [8.852, 10.444, 18.062], [3.722, 5.593, 14.322]]}, "structure_after_r2SCAN": {"cell_angstrom": [10.5, 10.5, 30.0], "elements": "Si O O O O O Si Si Si O O Si O O O O Si O Si O O Si Si O O O Si O O Si O O Si Si O Si O Si O O Si Si Si O O O O O Si O O O O O O O O O Si O O O Si O Si O Si O O O Si O Hf Hf Hf O O O O O O O O O O O O Hf Hf Hf O O Hf Hf Hf O Hf Hf O Hf Hf O O O O O Hf O O O Hf Hf O Hf O O O Hf O Hf O O O O O O O O Hf O O O O O O Hf Hf Hf O Hf O O O O Ba O Ba Ba O Ba O Ba O Ba O Cs O O Cs", "tags": "111000101110100101011000000101000111100011001001010100101011011010010101222211222112211111121122212121211122111121112212211112222212212122211122111111111111111", "positions_angstrom": [[9.59, 5.145, 11.451], [9.114, 5.334, 9.89], [5.444, 9.531, 10.321], [1.648, 9.165, 5.681], [3.771, 7.743, 5.303], [7.476, 1.032, 5.944], [3.022, 1.248, 11.385], [8.667, 5.42, 8.357], [7.426, 5.782, 14.734], [2.957, 10.457, 10.357], [6.281, 3.714, 10.968], [5.131, 8.196, 6.09], [2.647, 0.624, 12.864], [7.151, 5.95, 8.237], [3.136, 3.356, 7.246], [7.618, 7.324, 14.63], [9.757, 3.975, 6.335], [9.58, 6.549, 12.152], [4.71, 3.02, 7.218], [4.5, 1.856, 11.242], [1.939, 4.337, 9.4], [0.182, 9.459, 6.297], [2.316, 7.725, 5.999], [6.136, 0.165, 7.966], [9.752, 8.157, 5.96], [8.655, 4.036, 7.523], [6.038, 0.501, 6.406], [0.898, 9.145, 12.426], [9.465, 2.635, 5.529], [2.017, 4.09, 11.033], [4.958, 1.707, 6.28], [1.26, 6.576, 5.58], [10.224, 6.617, 6.144], [3.931, 9.165, 10.652], [1.95, 2.418, 11.189], [5.659, 2.399, 10.236], [8.704, 4.835, 15.137], [5.891, 5.716, 7.248], [1.317, 1.88, 8.548], [0.708, 3.971, 7.052], [6.682, 10.25, 9.453], [7.065, 3.784, 12.378], [0.189, 0.71, 8.706], [9.818, 6.382, 7.716], [5.575, 9.046, 16.154], [0.458, 9.828, 7.873], [9.933, 0.17, 5.581], [6.804, 1.247, 10.184], [9.016, 1.282, 6.297], [8.638, 3.944, 12.049], [6.062, 6.858, 6.074], [10.432, 0.378, 10.218], [9.345, 1.273, 7.918], [4.539, 5.926, 8.14], [3.474, 7.797, 9.912], [2.402, 7.455, 7.609], [3.225, 10.384, 16.566], [9.585, 5.311, 5.406], [2.336, 9.504, 12.986], [3.144, 4.806, 11.797], [4.741, 8.423, 7.661], [3.644, 8.831, 12.232], [4.721, 9.906, 17.139], [5.104, 2.772, 8.762], [2.193, 9.211, 16.107], [5.697, 9.625, 5.584], [1.774, 3.389, 8.117], [0.48, 4.366, 11.545], [5.662, 4.224, 6.648], [6.801, 2.517, 13.346], [3.788, 7.325, 8.416], [7.947, 9.34, 9.572], [4.614, 5.76, 24.178], [8.114, 11.012, 24.196], [6.364, 3.095, 23.081], [8.114, 1.98, 22.804], [9.893, 8.402, 20.96], [9.659, 5.708, 20.456], [6.366, 9.718, 24.565], [4.615, 4.507, 22.593], [8.118, 9.762, 22.611], [0.71, 9.861, 16.194], [0.553, 3.564, 18.611], [6.362, 6.907, 24.611], [6.361, 1.661, 24.617], [9.102, 10.709, 14.445], [10.502, 2.65, 16.015], [9.981, 7.182, 19.108], [9.841, 11.298, 16.1], [2.838, 7.636, 18.964], [6.408, 3.257, 21.0], [4.614, 1.979, 22.796], [8.035, 9.559, 20.429], [1.003, 4.54, 20.373], [4.614, 11.014, 24.193], [1.114, 1.981, 22.797], [1.114, 5.761, 24.184], [8.03, 4.513, 20.545], [4.616, 9.759, 22.61], [6.726, 2.075, 18.37], [8.113, 5.759, 24.182], [4.381, 2.984, 15.455], [2.864, 1.664, 24.614], [9.476, 5.888, 17.592], [7.452, 2.702, 16.503], [6.261, 5.295, 15.777], [2.866, 8.35, 23.09], [9.861, 4.468, 24.557], [9.912, 3.191, 20.968], [1.417, 6.202, 19.4], [4.82, 4.549, 20.286], [0.928, 9.768, 20.494], [9.867, 9.72, 24.567], [10.086, 1.853, 19.398], [6.396, 8.703, 20.997], [7.069, 11.206, 19.748], [8.115, 7.235, 22.798], [9.863, 3.098, 23.085], [2.716, 8.677, 20.784], [9.866, 8.351, 23.092], [2.866, 6.908, 24.611], [1.405, 11.456, 19.43], [9.698, 10.905, 20.671], [4.362, 9.025, 18.487], [2.87, 3.721, 20.746], [2.865, 4.468, 24.549], [1.11, 4.508, 22.599], [9.865, 1.663, 24.618], [2.864, 3.097, 23.08], [8.114, 4.508, 22.596], [4.08, 6.098, 19.198], [9.864, 6.908, 24.611], [1.116, 7.232, 22.797], [8.336, 3.435, 18.791], [1.115, 9.758, 22.61], [6.151, 3.355, 15.129], [1.114, 11.015, 24.192], [6.365, 8.35, 23.09], [6.363, 4.466, 24.55], [9.263, 4.022, 16.949], [2.453, 7.826, 16.881], [6.574, 5.656, 20.026], [4.616, 7.233, 22.793], [2.864, 9.72, 24.564], [10.143, 8.302, 10.157], [5.319, 11.344, 17.601], [2.883, 2.515, 17.407], [4.581, 10.767, 20.424], [5.137, 3.278, 18.747], [6.342, 7.134, 17.826], [0.904, 8.65, 18.838], [10.047, 1.57, 12.357], [8.386, 8.365, 18.825], [10.0, 7.958, 14.296], [2.444, 8.928, 14.509], [6.338, 9.825, 13.522], [6.686, 5.04, 13.38], [9.019, 11.514, 17.881], [3.684, 6.098, 14.139]]}, "run_times": ["melt and quench of 2 cells with the learned potential PET-MAD, 64 runs (159 atoms): 1,975 to 6,452 s each on 4 vCPUs (AMD EPYC, Intel Xeon).", "r²SCAN relaxation, 127 runs (159 atoms): 155 to 1,009 s each on 16 vCPUs (AMD EPYC, Intel Xeon).", "HSE06 single point, 4 runs (159 atoms): 439 to 896 s each on 16 vCPUs (AMD EPYC, Intel Xeon).", "r²SCAN relaxation (159 atoms): 468 s on 16 vCPUs (AMD EPYC)."]}